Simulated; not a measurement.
{"formula": "CuAl5Te8", "space_group": "C2", "property": "dielectric response", "method": {"name": "r²SCAN perturbation theory for the field, and r²SCAN+rVV10 finite displacements for the vibrations, at 0 K", "program": "dft", "known_error": "In our tests against measurements, in r²SCAN, electronic permittivities over 5, in transition metals' compounds, were typically 16% too high (12 crystals), and static ones under 20 in those compounds were 13% off (10, mostly measured at room temperature)."}, "notes": ["In our tests on crystals that have gaps under 1.5 eV and no Pb or Bi, the electronic permittivity was up to 40% off.", "Our six compounds of Cu had electronic permittivities 15 to 38% too high.", "The indices and the reflectance, at normal incidence, hold well below the gap and above the vibrations, and the polarisability is by Clausius and Mossotti's relation. A single permittivity is a mean over directions, and the single index and the reflectance follow from the mean electronic permittivity. The principal indices are listed lowest first, and the birefringence is their spread.", "Tensors have x along a and y in the plane of a and b, and a Born tensor is that of the atom at its site's listed position, with a row for each direction of the field. An element's sites are numbered in the structure's order.", "The listed frequencies are harmonic, at Γ and transverse, with each degenerate set given once. Stability away from Γ wasn't calculated.", "The static permittivity is for a cell that keeps its shape, so it leaves out any part from a piezoelectric strain.", "The values leave out spin–orbit coupling.", "The remaining notes are on the crystal's structure and ground state.", "r²SCAN+rVV10 puts Cu's and Ag's filled d levels too high, so such a compound's gap is typically 0.6 to 1.1 eV too narrow, and can close.", "With spin–orbit coupling a gap in r²SCAN+rVV10 is usually too narrow, so it needn't be nearer the real one than the gap without."], "caution": "Some of these results are doubtful; see the notes after them.", "structure": {"cell": {"a": 8.445, "b": 11.824, "c": 8.45, "beta": 89.91}, "sites": [["Cu", "2a", 0, 0, 0], ["Al", "2a", 0, 0.488, 0], ["Al", "2b", 0, 0.0107, 0.5], ["Al", "2b", 0, 0.499, 0.5], ["Al", "4c", 0.237, 0.2493, 0.7545], ["Te", "4c", 0.009, 0.6318, 0.7524], ["Te", "4c", 0.0194, 0.1299, 0.2441], ["Te", "4c", 0.243, 0.8686, 0.9879], ["Te", "4c", 0.2466, 0.8678, 0.5146]], "relaxed_in": "r²SCAN+rVV10", "starting_structure": "a guess, made by putting other elements into another crystal's structure, and relaxing or resizing it with learned potentials"}, "values": {"static_permittivity": 9.82, "electronic_permittivity": 7.73, "ionic_permittivity": 2.09, "refractive_index": 2.78, "principal_refractive_indices": [2.772, 2.781, 2.787], "birefringence": 0.015, "reflectance_below_the_gap": 0.222, "electronic_polarisability_Å3_per_formula_unit": 69.7, "static_permittivity_tensor": [[9.65, 0, 0], [0, 10.2, 0], [0, 0, 9.62]], "electronic_permittivity_tensor": [[7.73, 0, -0.01], [0, 7.77, 0], [-0.01, 0, 7.69]], "born_charges_e": [{"site": "Cu", "mean": 0.74, "tensor": [[0.75, 0, 0.08], [0, 0.69, 0], [-0.04, 0, 0.76]]}, {"site": "Al1", "mean": 2.43, "tensor": [[2.52, 0, 0.43], [0, 2.3, 0], [-0.43, 0, 2.49]]}, {"site": "Al2", "mean": 2.4, "tensor": [[2.47, 0, 0.5], [0, 2.25, 0], [-0.5, 0, 2.48]]}, {"site": "Al3", "mean": 2.38, "tensor": [[2.52, 0, -0.46], [0, 2.05, 0], [0.44, 0, 2.56]]}, {"site": "Al4", "mean": 2.42, "tensor": [[2.19, -0.04, -0.11], [0.04, 2.87, -0.05], [0.09, 0.11, 2.19]]}, {"site": "Te1", "mean": -1.64, "tensor": [[-1.11, 0.68, 0.03], [0.58, -1.64, 0.1], [0.01, 0.06, -2.16]]}, {"site": "Te2", "mean": -1.55, "tensor": [[-1.34, 0.44, -0.34], [0.5, -1.61, 0.23], [-0.14, 0.39, -1.69]]}, {"site": "Te3", "mean": -1.56, "tensor": [[-1.75, -0.51, 0.03], [-0.35, -1.6, 0.44], [0.26, 0.38, -1.32]]}, {"site": "Te4", "mean": -1.65, "tensor": [[-2.11, -0.04, 0.12], [0, -1.67, -0.65], [0.06, -0.72, -1.17]]}], "infrared_active_frequencies_cm-1": [39, 46, 49, 53, 57, 58, 67, 68, 77, 81, 86, 89, 91, 101, 104, 105, 127, 136, 138, 142, 147, 152, 156, 167, 249, 255, 258, 266, 285, 292, 298, 301, 317, 320, 329, 341, 342, 345, 349], "permittivity_that_each_adds": [0.03, 0.02, 0.01, 0.02, 0.0, 0.01, 0.02, 0.02, 0.01, 0.0, 0.0, 0.01, 0.01, 0.06, 0.0, 0.0, 0.0, 0.0, 0.01, 0.0, 0.0, 0.03, 0.02, 0.03, 0.12, 0.15, 0.51, 0.29, 0.03, 0.15, 0.0, 0.01, 0.15, 0.04, 0.01, 0.1, 0.11, 0.0, 0.13], "other_optical_frequencies_cm-1": [], "highest_polar_longitudinal_frequency_cm-1": 362}, "ground_state": {"method": "r²SCAN+rVV10", "program": "dft", "energy_above_hull_meV_per_atom": 0, "magnetic_order": "none"}, "notes_on_the_results": {"notes": ["The least direct gap is only 1.19 eV in r²SCAN+rVV10, whose gaps are usually too narrow, so the electronic permittivity and the figures that grow with it may be too large. In our tests r²SCAN's ε∞ was 7% above measurement in GaAs, but 29% in Cu₂O, whose band edge has d states.", "Of the 2.09 that the ions add to the mean permittivity, 0.51 comes from the vibration at 258 cm⁻¹ (kinetic energy 84% Al and 16% Te) and 0.29 from that at 266 cm⁻¹ (85% Al and 15% Te). The lowest vibration that adds 0.1 or more is at 249 cm⁻¹ (84% Al and 16% Te), and adds 0.12. The polar vibrations' mean frequency, weighted by what each adds and taken over inverse squares, is 208 cm⁻¹. That leaves out those under 67 cm⁻¹, which together add only 0.08.", "The lowest optical vibration's kinetic energy is 81% Te and 12% Al, and the highest one's 91% Al."]}, "run_times": {"this_property": ["r²SCAN+rVV10 finite-difference Γ-point phonons with their ground state (14 atoms, 63 k-points): 8.2 min on 16 vCPUs (Intel Xeon).", "r²SCAN DFPT permittivity and Born charges with their ground state (14 atoms, 63 k-points, further k-points of its own for the field's response): 1.9 min on 16 vCPUs (Intel Xeon).", "Together these used 2.7 vCPU-hours."]}}